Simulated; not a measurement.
{"formula": "NOCl", "space_group": "P2_1/c", "property": "electric field gradients and quadrupole couplings", "method": {"name": "r²SCAN+rVV10", "program": "dft", "known_error": "In our tests on 74 crystals, 83 quadrupole couplings of various elements lay typically 10% from the measured ones, and within 25% four times in five, though small ones can be far off."}, "notes": ["The gradients are for atoms at rest. Vzz is the tensor's principal value of largest size. A coupling is the size of eQVzz/h, for the isotope's tabulated quadrupole moment Q (Stone, IAEA, INDC(NDS)-0833, 2021)."], "caution": "The crystal's structure or ground state is in some doubt; see the notes after the results.", "values": {"sites": {"N": {"Vzz_1e21_V_per_m2": -11.2, "asymmetry": 0.11, "isotope": "14N", "quadrupole_coupling_size_MHz": 5.54, "highest_NQR_line_MHz": 4.3}, "Cl": {"Vzz_1e21_V_per_m2": -11.5, "asymmetry": 0.75, "Vzz_axis": "at 87° to its shortest bond (to N)", "isotope": "35Cl", "quadrupole_coupling_size_MHz": 22.7, "highest_NQR_line_MHz": 12.4}, "O": {"Vzz_1e21_V_per_m2": 3.61, "asymmetry": 0.79, "isotope": "17O", "quadrupole_coupling_size_MHz": 2.24, "highest_NQR_line_MHz": 0.613}}}, "structure": {"cell": {"a": 6.462, "b": 6.115, "c": 7.565, "beta": 132.81}, "sites": [["N", "4e", 0.2489, 0.1911, 0.3869], ["Cl", "4e", 0.3064, 0.6406, 0.7254], ["O", "4e", 0.2412, 0.1578, 0.8024]], "relaxed_in": "r²SCAN+rVV10", "starting_structure": "a calculated one from the Materials Project"}, "ground_state": {"method": "r²SCAN+rVV10", "program": "dft", "energy_above_hull_meV_per_atom": 121, "magnetic_order": "none"}, "notes_on_the_results": {"notes": ["By Löwdin's projections, Cl's p orbital along the axis of Vzz holds 1.96 electrons, and the two across it 1.71 each on average. These counts move charge from anions to cations, so they compare only between sites with like neighbours, and to about 0.03 electron. In our tests such counts followed large changes of a gradient, but not always those of about 10%.", "The remaining notes are on the crystal's structure and ground state.", "The crystal's relaxation moved far from the starting structure.", "Started from a learned potential's guess instead, DFT relaxes the crystal into another form, with space group P2_1/m and 17.08 Å³ per atom, which is 27 meV per atom lower.", "Another structure of this formula, one from the Materials Project in space group P2_1/m, lies 26 meV per atom below the crystal.", "In our tests on crystals of molecules, so narrow a gap in r²SCAN+rVV10 was typically 25 to 40% narrower than HSE06's, which may itself be too narrow."]}, "run_times": {"this_property": ["r²SCAN+rVV10 single point with electric field gradients (12 atoms, 180 k-points): 9 s on 16 vCPUs (Intel Xeon).", "r²SCAN+rVV10 single point (12 atoms, 180 k-points): 12 s on 16 vCPUs (Intel Xeon).", "Together these used 5.6 vCPU-minutes."]}}